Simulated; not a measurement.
{"formula": "Yb2SiS4", "space_group": "P2_1/m", "property": "a calculation that gave no result", "of": {"calculation": "an absorption spectrum with spin–orbit coupling", "settings": {"gap": "HSE06", "wavelength": 589, "thickness": 500}}, "method": {"name": "an absorption spectrum with spin–orbit coupling, for the crystal as relaxed in r²SCAN", "program": "dft"}, "notes": ["The remaining notes are on the crystal's structure and ground state.", "r²SCAN binds trivalent Yb too weakly, by about 0.6 eV for each Yb atom beyond its usual error, and divalent YbCl₂ by 0.4, in our tests against measurement. It also puts Yb's filled 4f levels too high, which narrows the gap of a compound of divalent Yb or closes it.", "The ground state's two gaps alone don't show whether spin–orbit coupling has inverted the bands.", "With spin–orbit coupling a gap in r²SCAN is usually too narrow, unless the bands are inverted, so it needn't be nearer the real one than the gap without."], "caution": "The crystal's structure or ground state is in some doubt; see the notes after the results.", "structure": {"cell": {"a": 6.386, "b": 6.53, "c": 7.602, "beta": 107.46}, "sites": [["Yb", "2e", 0.2199, 0.25, 0.0538], ["Yb", "2e", 0.2515, 0.25, 0.563], ["Si", "2e", 0.7621, 0.25, 0.1939], ["S", "2e", 0.5718, 0.25, 0.3783], ["S", "2e", 0.5821, 0.25, 0.9119], ["S", "4f", 0.0118, 0.5015, 0.7463]], "relaxed_in": "r²SCAN", "starting_structure": "a calculated one from the Open Quantum Materials Database"}, "ground_state": {"method": "r²SCAN", "program": "dft", "energy_above_hull_meV_per_atom": 62, "magnetic_order": "none"}, "notes_on_the_results": {"notes": ["With spin–orbit coupling r²SCAN's bands have no gap, against 0.14 eV without it, and a metal's spectrum with the coupling hasn't been set up here.", "The remaining notes are on the crystal's structure and ground state.", "Another structure of this formula, one built by analogy with a form of Ca₂SiS₄, in space group Pnma, lies 54 meV per atom below the crystal.", "In r²SCAN, a gap as narrow as this crystal's is often half the real one, or less."]}, "run_times": {"this_calculation": ["r²SCAN single point (14 atoms, 30 k-points): 10 s on 4 vCPUs (Intel Xeon).", "r²SCAN+SOC single point with band energies (14 atoms, 48 k-points, with a search for the band edges over many further k-points): 37 s on 16 vCPUs (Intel Xeon).", "Together these used 11 vCPU-minutes."]}}